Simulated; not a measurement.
{"property": "core-level binding energies and their shifts (XPS)", "surface": "hydroxylated anatase TiO₂(001), with 4.7 terminal OH per nm²", "species": "EtSH (ethanethiol), adsorbed whole. Its S is bonded to 1 Ti of the surface.", "structure_from": "r²SCAN+rVV10 in our DFT code relaxed it, after a search with a learned potential. It's the lowest structure found in which the adsorbate stays whole, and its reactions, which may lead lower, weren't searched for. In that functional it lies at -0.68 eV from the clean slab and the free adsorbate.", "series": ["Core levels after adsorption of H2S and the thiols, RSH, on hydroxylated anatase TiO₂(001), with 4.7 terminal OH per nm², changing the group R", "Core levels after adsorption of ethyl compounds, EtX, on hydroxylated anatase TiO₂(001), with 4.7 terminal OH per nm², changing the head group X", "Core levels after adsorption of EtSH on hydroxylated crystalline oxides, changing the oxide", "Core levels after adsorption of EtSH on anatase TiO₂(001), changing how the surface is ended"], "slab": "The slab was cut from the bulk crystal, with 4 trilayers, of which the lowest 2 are held. Split water has opened every third row of its Ti–O–Ti bridges, at places that were sought with the learned potential PET-MAD and ranked in r²SCAN+rVV10. Its back has the same ending, which is held too. Here its cell has 18 H, 78 O, 36 Ti, 2 C and S in all, on 1.28 nm², which makes 0.78 of the added species per nm². The spacing of the opened rows is this cell's, and the slab leaves out the real clean face's reconstruction. One OH in six gives no hydrogen bond.", "definition": "A binding energy is the energy that takes one electron out of that atom's core shell, with the other electrons relaxed and the nuclei held, as in the main line of an X-ray photoelectron spectrum (XPS). It counts from the clean face's vacuum level, with the substrate's own lines held where they are on the clean face, as spectra are aligned in practice. A measured spectrum counts from the sample's Fermi level, and so lies several eV lower, so it's the distances between the lines here, the substrate's included, that compare with one. A shift is this line less the other, so that a positive one is a higher binding energy. Its initial-state part is the change in the depth of the shell's Kohn–Sham level without a hole, and its final-state part is the rest, which is negative where the hole is better screened. Satellites, multiplets and vibrations are left out.", "method": "Plane-wave PAW DFT in VASP 6.6.1, in r²SCAN, HSE06 and PBEsol, all on that one structure, with a cutoff of 450 eV, real-space projectors, Gaussian smearing of 0.05 eV, a shifted 2×2 mesh, and the Coulomb kernel cut off across the vacuum. The PAW files are H, O, Ti_sv, C and S_GW. Each energy is the difference of two self-consistent total energies, with and without the hole (ΔSCF). The hole is spherical and has no spin, and the rest of the core is frozen. The runs have no spin. The electron leaves the slab. Our own classical correction turns the thin slab, with a hole in every cell, into a thick solid with one hole. It treats the hole as a charge in a layered dielectric (after Komsa and Pasquarello, Phys. Rev. Lett. 110, 095505, 2013), whose permittivity is the slab's own answer to a field in r²SCAN. With a hole the bands' fillings are held, with few or no empty bands, so VASP's warnings of too few bands and of their order are expected. The energy is minimised until a step gains under 3 meV, or for at most 16 steps (twice, if those still gain over 30), in PBEsol from the ground state's orbitals, and then in each other functional from the last one's. That aims at the state which grows out of the ground state, though where the hole pulls an empty level down, electrons can drift into it. HSE06 took one point of that mesh, plus r²SCAN's change from there to the whole mesh. Charges are Bader's, from critic2, and count the hole's own. They're only a rough guide to a shift, since a hole makes its atom's basin swell, and the border between two atoms of one element moves easily. So a species' gain of Bader electrons overstates what the hole draws from the slab, most of all where its atom is bonded to the surface. A bond here is a distance within about 0.4 Å of the sum of two covalent radii.", "scale": "The calculation gives only differences, so each functional is made to match one measured line of each element, which no shift depends on: S 2p3/2 at 170.2 eV in H2S gas (as given by Jolly, 1980); C 1s at 290.84 eV in CH4 gas (as given by Wang and Chong, 2025); Ti 2p3/2 at 453.8 eV from the Fermi level in titanium (as given by the X-Ray Data Booklet), with HSE06 made to match r²SCAN on TiCl4 gas instead; O 1s at 539.9 eV in H2O gas (as given by Ozaki et al., 2016). ", "known_errors": "Our lab check was on OH, water and small molecules on oxides, half of them on TiO₂. r²SCAN missed 14 measured shifts between two lines of one element in one sample by 0.30 eV on average, or 11% of their mean size (HSE06 by 0.31 eV and PBEsol by 0.29 eV), and by 1.1 at most, and had the right sign in 14 of the 14 of 0.2 eV or more. It missed 4 distances between lines of unlike elements by 0.34 eV on average, or 0.16% (HSE06 by 0.26 eV and PBEsol by 0.53 eV), and by 0.5 at most. That met our own marks. It had no case like this one, with such a species on this sort of substrate, so these values' errors may be larger. A transition metal's own line in a compound is less sure: r²SCAN missed 6 measured shifts of Ti, Cr, Fe and Co between gases by 0.45 eV on average, or 18% (HSE06 by 0.30 eV). The scale of Ti is set in a metallic crystal, and carries over to other materials less well. On such scales r²SCAN's binding energies of gases were off from measurements by -0.1 to +0.1 eV for Sn, -1.2 to -0.3 eV for Ti, -1.1 to -0.3 eV for Cr, +0.3 to +0.4 eV for Fe and +0.2 to +0.9 eV for Co (at most 0.3%), and no other element was tested. A distance between such a line and another element's has that error too, and shifts between like compounds should be surer. On the molecules by which we chose the PAW files, r²SCAN's shifts differed on average from those of all-electron PySCF, whose whole core relaxes, by 0.29 eV for S (6%; 6 molecules; 0.05 eV in the final-state part alone), 0.05 eV for C (1%; 10 molecules; 0.03 eV in the final-state part alone), 0.09 eV for Ti (3%; 3 molecules; 0.10 eV in the final-state part alone) and 0.03 eV for O (2%; 8 molecules; 0.05 eV in the final-state part alone). In tests on a few insulators and semiconductors, a line moved by 0.03 eV on average and 0.16 at most with the holes twice as far apart, at the same coverage (21 holes, in PBEsol); by 0.03 eV on average and 0.10 at most with a thicker slab (9 holes, in PBEsol); by 0.01 eV on average and 0.08 at most with a finer k-mesh (15 holes, in PBEsol); by 0.03 eV on average and 0.13 at most with a cutoff of 600 eV and exact projectors (9 holes, in r²SCAN). Between our thin slabs of one compound, the distance of the substrate's own lines from each other varies by up to about 0.4 eV (0.7 in SrTiO₃). No shift of a surface species from a free molecule was checked against measurements, and such a one also has the error of the face's vacuum level. The lines are for this coverage, and include the field of the species in the other cells. In three PBEsol tests outside metals, a quarter of the coverage moved a line by 0.14 to 0.37 eV, or 14 to 27% of the species' change to the vacuum level. A line also depends on its structure: bonds 0.02 Å shorter moved one molecule's Hf 4f by 0.22 eV.", "substrate": {"about": "Its own lines are of a hole on one atom near the clean slab's middle, which is only 5 Å under its outermost atoms, moved by their initial-state shifts to the mean of that element's atoms there.", "binding_energy_eV": {"Ti 2p3/2": {"r²SCAN": 463.5, "HSE06": 463.84, "PBEsol": 463.03}, "O 1s": {"r²SCAN": 535.65, "HSE06": 535.76, "PBEsol": 535.69}}, "standard_deviation_of_those_atoms'_levels_in_r²SCAN_eV": {"Ti": 0.06, "O": 0.12}, "electronic_permittivity_in_the_slab's_middle_in_r²SCAN": 5.7, "change_of_the_vacuum_level_from_the_clean_face's_in_r²SCAN_eV": -0.48}, "lines": [{"line": "S 2p3/2", "atom": "S1", "which_is": "S in EtSH, bonded to H and C, and to Ti of the surface", "atoms_like_it_with_itself": 1, "bond_lengths_ang": {"H": [1.35], "C": [1.83], "surface Ti": [2.73]}, "height_over_the_clean_face's_outermost_heavy_atom_ang": 1.0, "binding_energy_eV": {"r²SCAN": 168.96, "HSE06": 169.04, "PBEsol": 168.93}, "shifts": [{"from": "free EtSH's S bonded to H and C", "eV": {"r²SCAN": -0.21, "HSE06": -0.15, "PBEsol": -0.29}, "initial-state_part_in_r²SCAN_eV": 1.54, "final-state_part_in_r²SCAN_eV": -1.75}], "in_r²SCAN": {"bader_charge_without_and_with_the_hole_e": [-0.03, -0.07], "species'_gain_of_bader_electrons_with_the_hole": 0.2, "correction_for_the_hole's_images_already_included_eV": 2.72}}, {"line": "C 1s", "atom": "C2", "which_is": "C in EtSH, bonded to 2 H, C and S", "atoms_like_it_with_itself": 1, "bond_lengths_ang": {"H": [1.09, 1.09], "C": [1.52], "S": [1.83]}, "height_over_the_clean_face's_outermost_heavy_atom_ang": 1.6, "binding_energy_eV": {"r²SCAN": 290.88, "HSE06": 290.95, "PBEsol": 290.85}, "shifts": [{"from": "free EtSH's C bonded to 2 H, C and S", "eV": {"r²SCAN": -0.66, "HSE06": -0.6, "PBEsol": -0.73}, "initial-state_part_in_r²SCAN_eV": 0.73, "final-state_part_in_r²SCAN_eV": -1.39}], "in_r²SCAN": {"bader_charge_without_and_with_the_hole_e": [-0.07, -1.07], "species'_gain_of_bader_electrons_with_the_hole": 0.15, "correction_for_the_hole's_images_already_included_eV": 2.81}}, {"line": "C 1s", "atom": "C3", "which_is": "C in EtSH, bonded to 3 H and C", "atoms_like_it_with_itself": 1, "bond_lengths_ang": {"H": [1.09, 1.09, 1.09], "C": [1.52]}, "height_over_the_clean_face's_outermost_heavy_atom_ang": 2.3, "binding_energy_eV": {"r²SCAN": 290.34, "HSE06": 290.37, "PBEsol": 290.3}, "shifts": [{"from": "free EtSH's C bonded to 3 H and C", "eV": {"r²SCAN": -0.56, "HSE06": -0.53, "PBEsol": -0.62}, "initial-state_part_in_r²SCAN_eV": 0.55, "final-state_part_in_r²SCAN_eV": -1.11}], "in_r²SCAN": {"bader_charge_without_and_with_the_hole_e": [0.03, -1.07], "species'_gain_of_bader_electrons_with_the_hole": 0.11, "correction_for_the_hole's_images_already_included_eV": 2.97}}, {"line": "Ti 2p3/2", "atom": "Ti4", "which_is": "surface Ti bonded to 5 O, and to S of the species", "atoms_like_it_with_itself": 1, "bond_lengths_ang": {"O": [1.82, 1.88, 1.91, 1.95, 1.98], "species S": [2.73]}, "height_over_the_clean_face's_outermost_heavy_atom_ang": -1.6, "binding_energy_eV": {"r²SCAN": 463.29, "HSE06": 463.55, "PBEsol": 462.87}, "shifts": [{"from": "the substrate's own line", "eV": {"r²SCAN": -0.21, "HSE06": -0.29, "PBEsol": -0.17}, "initial-state_part_in_r²SCAN_eV": -0.26, "final-state_part_in_r²SCAN_eV": 0.05}], "in_r²SCAN": {"bader_charge_without_and_with_the_hole_e": [2.29, 2.07], "correction_for_the_hole's_images_already_included_eV": 2.39}}], "agreement_of_the_functionals": {"shifts_whose_sign_they_agree_on": 4, "shifts_whose_sign_they_disagree_on": 0, "their_mean_span": "0.12 eV, or 30% of the shifts' mean size"}, "clean_face's_top_atoms'_binding_energies_in_r²SCAN_eV": ["Ti bonded to 5 O, 1.7 Å deep: 463.21"], "structure": {"about": "In Å, with z along the outward normal. The atoms with lines are numbered, and the rest of the species and the slab's nearest atoms follow.", "cell_ang": [[11.325, 0.0, 0.0], [0.0, 11.325, 0.0], [0.0, 0.0, 25.0]], "atoms": ["S1 0.00 0.00 0.00", "C2 0.79 -1.54 0.59", "C3 -0.25 -2.38 1.31", "Ti4 -0.73 -0.30 -2.61", "H 0.20 -3.32 1.62", "H -0.64 -1.86 2.19", "H -1.09 -2.62 0.65", "H 1.60 -1.25 1.25", "H 1.20 -2.06 -0.27", "H 1.10 0.71 -0.32", "O -0.86 -2.01 -2.00", "O -0.86 1.53 -2.16", "O 1.12 -0.30 -3.05", "O -2.63 -0.27 -3.06", "O -0.75 -0.29 -4.59", "O 3.07 -1.90 -1.95", "O 2.93 1.39 -1.91", "H 1.65 -4.75 -1.00", "O -0.43 -4.72 -1.16", "Ti 1.10 -0.26 -5.01", "Ti -2.61 -0.26 -5.01", "O 2.61 -4.70 -1.17", "O 1.14 -3.65 -3.09", "Ti 3.03 -0.25 -2.72", "Ti 3.01 -3.59 -2.59", "Ti -0.76 -3.68 -2.59", "Ti -0.78 3.19 -2.59", "H -0.63 -5.68 -1.00"]}, "run_times": ["the ground state of a slab in VASP, in PBEsol and then r²SCAN, with its answer to a field (135 atoms): 1,850 s on 16 vCPUs (AMD EPYC).", "the ground state of a slab in VASP, in PBEsol and then r²SCAN and then HSE06 (135 atoms): 5,334 s on 16 vCPUs (AMD EPYC).", "a core hole of a slab in VASP, in PBEsol and then r²SCAN, 4 runs (135 atoms): 822 to 917 s each on 16 vCPUs (AMD EPYC, Intel Xeon).", "a core hole of a slab in VASP, in PBEsol and then r²SCAN and then HSE06, 4 runs (135 atoms): 2,357 to 3,798 s each on 16 vCPUs (AMD EPYC, Intel Xeon)."]}